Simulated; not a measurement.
{"series": "A molecule breaks one of a surface atom's bonds (the etchant: HCl; the proton's relay: none; the surface: Ge(100)-(2×1), with one SH and one H on each dimer, and every SH on the same side of the row; the site: 2; the atom's end groups: (SH); the atom's bonds to the solid: 3; the kind of bond: one to the solid)", "what_changes": "the bond", "about": "These values are gathered from the members' own records, and the series may have further members that aren't given here. A pair of members is compared in the methods that have both. The methods disagree on it if two put it in opposite orders, each by more than any stated margin, and it's otherwise too close to tell if one is within that margin. Signs are counted likewise. A percentage is null where the mean size is within the margin. Agreement between methods doesn't show that they're right.", "quantities": [{"quantity": "the barrier from the lowest earlier minimum on the surface to the saddle, in eV", "methods_and_checks": [{"for": ["to *Ge (a back bond)"], "about": "Plane-wave PAW DFT on slabs in the DFT code, with no zero-point terms. A learned potential proposed the structures, r²SCAN+rVV10 converged them, and any other method is a single point on those. Where 17 saddles from the same search were set against experiments, mostly for small molecules on silicon and metals, r²SCAN+rVV10's energy from the gas was off by 0.38 eV on average (70% of their mean size), and too low in 16. Against seven measured activation energies of eliminations from silanes, halodisilanes and germanes in the gas, r²SCAN+rVV10 with zero-point terms was off by 0.18 eV on average (8%), and missed our mark on the changes between like reactions (0.28 eV off, or about 100% of their mean size). On those molecules ωB97M-V (7%) and CCSD(T) (5%) met our marks. The highest step of one atom's removal didn't predict the measured activation energies of eight whole etches of Si and SiO₂, and missed our mark. Three of those, all by halogens or their atoms, had a stage for which no path to a stable product was found, and the other five were off by 0.8 eV on average (about 80%). RPBE has no dispersion term, so can put a state that dispersion binds, as it does a large adsorbed molecule, far too high. The methods' agreement is therefore also counted without it. A value “on a cluster” is a hybrid's on the slab, corrected to the named method on a cluster that is cut from it, and so isn't independent of that hybrid's."}, {"for": ["to *GeH (a dimer bond)"], "about": "Plane-wave PAW DFT on slabs in the DFT code, with no zero-point terms. A learned potential proposed the structures, r²SCAN+rVV10 converged them, and any other method is a single point on those. Where 17 saddles from the same search were set against experiments, mostly for small molecules on silicon and metals, r²SCAN+rVV10's energy from the gas was off by 0.38 eV on average (70% of their mean size), and too low in 16. Against seven measured activation energies of eliminations from silanes, halodisilanes and germanes in the gas, r²SCAN+rVV10 with zero-point terms was off by 0.18 eV on average (8%), and missed our mark on the changes between like reactions (0.28 eV off, or about 100% of their mean size). On those molecules ωB97M-V (7%) and CCSD(T) (5%) met our marks. The highest step of one atom's removal didn't predict the measured activation energies of eight whole etches of Si and SiO₂, and missed our mark. Three of those, all by halogens or their atoms, had a stage for which no path to a stable product was found, and the other five were off by 0.8 eV on average (about 80%). RPBE has no dispersion term, so can put a state that dispersion binds, as it does a large adsorbed molecule, far too high. The methods' agreement is therefore also counted without it."}], "members": [{"member": "to *Ge (a back bond)", "note": "Its own record lists a doubt. ", "r²SCAN+rVV10": 1.27, "HSE06-D3(BJ)": 1.38, "rev-vdW-DF2": 1.19, "RPBE": 1.58, "ωB97M-V on a cluster": 1.47}, {"member": "to *GeH (a dimer bond)", "note": "Its own record lists a doubt.", "r²SCAN+rVV10": 1.36, "HSE06-D3(BJ)": 1.49, "rev-vdW-DF2": 1.27, "RPBE": 1.59, "ωB97M-V": 1.58}], "agreement": {"margin": 0.03, "all methods but RPBE and ωB97M-V on a cluster": {"on_each_member's_sign": {"agree": 2, "disagree": 0}, "on_each_pair's_order": {"agree": 1, "disagree": 0}}, "all methods": {"on_each_member's_sign": {"agree": 2, "disagree": 0}, "on_each_pair's_order": {"agree": 0, "disagree": 0, "too_close_to_tell": 1}}, "HSE06-D3(BJ) against r²SCAN+rVV10": {"on_each_member's_sign": {"agree": 2, "disagree": 0}, "on_each_pair's_order": {"agree": 1, "disagree": 0}, "mean_difference": 0.12, "mean_absolute_difference_as_percent_of_the_mean_size": 9.1, "mean_absolute_difference_in_changes_between_members_as_percent_of_their_mean_size": 22.2}, "rev-vdW-DF2 against r²SCAN+rVV10": {"on_each_member's_sign": {"agree": 2, "disagree": 0}, "on_each_pair's_order": {"agree": 1, "disagree": 0}, "mean_difference": -0.085, "mean_absolute_difference_as_percent_of_the_mean_size": 6.5, "mean_absolute_difference_in_changes_between_members_as_percent_of_their_mean_size": 11.1}, "RPBE against r²SCAN+rVV10": {"on_each_member's_sign": {"agree": 2, "disagree": 0}, "on_each_pair's_order": {"agree": 0, "disagree": 0, "too_close_to_tell": 1}, "mean_difference": 0.27, "mean_absolute_difference_as_percent_of_the_mean_size": 20.5, "mean_absolute_difference_in_changes_between_members_as_percent_of_their_mean_size": 88.9}}}, {"quantity": "the largest rise on the whole way from the reactants to the products, any desorption included, in eV", "methods_and_checks": [{"for": ["to *Ge (a back bond)"], "about": "Plane-wave PAW DFT on slabs in the DFT code, with no zero-point terms. A learned potential proposed the structures, r²SCAN+rVV10 converged them, and any other method is a single point on those. Where 17 saddles from the same search were set against experiments, mostly for small molecules on silicon and metals, r²SCAN+rVV10's energy from the gas was off by 0.38 eV on average (70% of their mean size), and too low in 16. Against seven measured activation energies of eliminations from silanes, halodisilanes and germanes in the gas, r²SCAN+rVV10 with zero-point terms was off by 0.18 eV on average (8%), and missed our mark on the changes between like reactions (0.28 eV off, or about 100% of their mean size). On those molecules ωB97M-V (7%) and CCSD(T) (5%) met our marks. The highest step of one atom's removal didn't predict the measured activation energies of eight whole etches of Si and SiO₂, and missed our mark. Three of those, all by halogens or their atoms, had a stage for which no path to a stable product was found, and the other five were off by 0.8 eV on average (about 80%). RPBE has no dispersion term, so can put a state that dispersion binds, as it does a large adsorbed molecule, far too high. The methods' agreement is therefore also counted without it. A value “on a cluster” is a hybrid's on the slab, corrected to the named method on a cluster that is cut from it, and so isn't independent of that hybrid's."}, {"for": ["to *GeH (a dimer bond)"], "about": "Plane-wave PAW DFT on slabs in the DFT code, with no zero-point terms. A learned potential proposed the structures, r²SCAN+rVV10 converged them, and any other method is a single point on those. Where 17 saddles from the same search were set against experiments, mostly for small molecules on silicon and metals, r²SCAN+rVV10's energy from the gas was off by 0.38 eV on average (70% of their mean size), and too low in 16. Against seven measured activation energies of eliminations from silanes, halodisilanes and germanes in the gas, r²SCAN+rVV10 with zero-point terms was off by 0.18 eV on average (8%), and missed our mark on the changes between like reactions (0.28 eV off, or about 100% of their mean size). On those molecules ωB97M-V (7%) and CCSD(T) (5%) met our marks. The highest step of one atom's removal didn't predict the measured activation energies of eight whole etches of Si and SiO₂, and missed our mark. Three of those, all by halogens or their atoms, had a stage for which no path to a stable product was found, and the other five were off by 0.8 eV on average (about 80%). RPBE has no dispersion term, so can put a state that dispersion binds, as it does a large adsorbed molecule, far too high. The methods' agreement is therefore also counted without it."}], "members": [{"member": "to *Ge (a back bond)", "note": "Its own record lists a doubt. ", "r²SCAN+rVV10": 1.27, "HSE06-D3(BJ)": 1.38, "rev-vdW-DF2": 1.19, "RPBE": 1.58, "ωB97M-V on a cluster": 1.47}, {"member": "to *GeH (a dimer bond)", "note": "Its own record lists a doubt.", "r²SCAN+rVV10": 1.36, "HSE06-D3(BJ)": 1.49, "rev-vdW-DF2": 1.27, "RPBE": 1.59, "ωB97M-V": 1.58}], "agreement": {"margin": 0.03, "all methods but RPBE and ωB97M-V on a cluster": {"on_each_member's_sign": {"agree": 2, "disagree": 0}, "on_each_pair's_order": {"agree": 1, "disagree": 0}}, "all methods": {"on_each_member's_sign": {"agree": 2, "disagree": 0}, "on_each_pair's_order": {"agree": 0, "disagree": 0, "too_close_to_tell": 1}}, "HSE06-D3(BJ) against r²SCAN+rVV10": {"on_each_member's_sign": {"agree": 2, "disagree": 0}, "on_each_pair's_order": {"agree": 1, "disagree": 0}, "mean_difference": 0.12, "mean_absolute_difference_as_percent_of_the_mean_size": 9.1, "mean_absolute_difference_in_changes_between_members_as_percent_of_their_mean_size": 22.2}, "rev-vdW-DF2 against r²SCAN+rVV10": {"on_each_member's_sign": {"agree": 2, "disagree": 0}, "on_each_pair's_order": {"agree": 1, "disagree": 0}, "mean_difference": -0.085, "mean_absolute_difference_as_percent_of_the_mean_size": 6.5, "mean_absolute_difference_in_changes_between_members_as_percent_of_their_mean_size": 11.1}, "RPBE against r²SCAN+rVV10": {"on_each_member's_sign": {"agree": 2, "disagree": 0}, "on_each_pair's_order": {"agree": 0, "disagree": 0, "too_close_to_tell": 1}, "mean_difference": 0.27, "mean_absolute_difference_as_percent_of_the_mean_size": 20.5, "mean_absolute_difference_in_changes_between_members_as_percent_of_their_mean_size": 88.9}}}, {"quantity": "the saddle's energy from the gas, in eV", "methods_and_checks": [{"for": ["to *Ge (a back bond)"], "about": "Plane-wave PAW DFT on slabs in the DFT code, with no zero-point terms. A learned potential proposed the structures, r²SCAN+rVV10 converged them, and any other method is a single point on those. Where 17 saddles from the same search were set against experiments, mostly for small molecules on silicon and metals, r²SCAN+rVV10's energy from the gas was off by 0.38 eV on average (70% of their mean size), and too low in 16. Against seven measured activation energies of eliminations from silanes, halodisilanes and germanes in the gas, r²SCAN+rVV10 with zero-point terms was off by 0.18 eV on average (8%), and missed our mark on the changes between like reactions (0.28 eV off, or about 100% of their mean size). On those molecules ωB97M-V (7%) and CCSD(T) (5%) met our marks. The highest step of one atom's removal didn't predict the measured activation energies of eight whole etches of Si and SiO₂, and missed our mark. Three of those, all by halogens or their atoms, had a stage for which no path to a stable product was found, and the other five were off by 0.8 eV on average (about 80%). RPBE has no dispersion term, so can put a state that dispersion binds, as it does a large adsorbed molecule, far too high. The methods' agreement is therefore also counted without it. A value “on a cluster” is a hybrid's on the slab, corrected to the named method on a cluster that is cut from it, and so isn't independent of that hybrid's."}, {"for": ["to *GeH (a dimer bond)"], "about": "Plane-wave PAW DFT on slabs in the DFT code, with no zero-point terms. A learned potential proposed the structures, r²SCAN+rVV10 converged them, and any other method is a single point on those. Where 17 saddles from the same search were set against experiments, mostly for small molecules on silicon and metals, r²SCAN+rVV10's energy from the gas was off by 0.38 eV on average (70% of their mean size), and too low in 16. Against seven measured activation energies of eliminations from silanes, halodisilanes and germanes in the gas, r²SCAN+rVV10 with zero-point terms was off by 0.18 eV on average (8%), and missed our mark on the changes between like reactions (0.28 eV off, or about 100% of their mean size). On those molecules ωB97M-V (7%) and CCSD(T) (5%) met our marks. The highest step of one atom's removal didn't predict the measured activation energies of eight whole etches of Si and SiO₂, and missed our mark. Three of those, all by halogens or their atoms, had a stage for which no path to a stable product was found, and the other five were off by 0.8 eV on average (about 80%). RPBE has no dispersion term, so can put a state that dispersion binds, as it does a large adsorbed molecule, far too high. The methods' agreement is therefore also counted without it."}], "members": [{"member": "to *Ge (a back bond)", "note": "Its own record lists a doubt. ", "r²SCAN+rVV10": 0.92, "HSE06-D3(BJ)": 1.0, "rev-vdW-DF2": 0.85, "RPBE": 1.56, "ωB97M-V on a cluster": 1.19}, {"member": "to *GeH (a dimer bond)", "note": "Its own record lists a doubt.", "r²SCAN+rVV10": 1.04, "HSE06-D3(BJ)": 1.15, "rev-vdW-DF2": 0.96, "RPBE": 1.59, "ωB97M-V": 1.34}], "agreement": {"margin": 0.03, "all methods but RPBE and ωB97M-V on a cluster": {"on_each_member's_sign": {"agree": 2, "disagree": 0}, "on_each_pair's_order": {"agree": 1, "disagree": 0}}, "all methods": {"on_each_member's_sign": {"agree": 2, "disagree": 0}, "on_each_pair's_order": {"agree": 0, "disagree": 0, "too_close_to_tell": 1}}, "HSE06-D3(BJ) against r²SCAN+rVV10": {"on_each_member's_sign": {"agree": 2, "disagree": 0}, "on_each_pair's_order": {"agree": 1, "disagree": 0}, "mean_difference": 0.095, "mean_absolute_difference_as_percent_of_the_mean_size": 9.7, "mean_absolute_difference_in_changes_between_members_as_percent_of_their_mean_size": 25.0}, "rev-vdW-DF2 against r²SCAN+rVV10": {"on_each_member's_sign": {"agree": 2, "disagree": 0}, "on_each_pair's_order": {"agree": 1, "disagree": 0}, "mean_difference": -0.075, "mean_absolute_difference_as_percent_of_the_mean_size": 7.7, "mean_absolute_difference_in_changes_between_members_as_percent_of_their_mean_size": 8.3}, "RPBE against r²SCAN+rVV10": {"on_each_member's_sign": {"agree": 2, "disagree": 0}, "on_each_pair's_order": {"agree": 0, "disagree": 0, "too_close_to_tell": 1}, "mean_difference": 0.595, "mean_absolute_difference_as_percent_of_the_mean_size": 60.7, "mean_absolute_difference_in_changes_between_members_as_percent_of_their_mean_size": 75.0}}}, {"quantity": "the adsorption energy, in eV", "methods_and_checks": [{"for": ["to *Ge (a back bond)"], "about": "Plane-wave PAW DFT on slabs in the DFT code, with no zero-point terms. A learned potential proposed the structures, r²SCAN+rVV10 converged them, and any other method is a single point on those. Where 17 saddles from the same search were set against experiments, mostly for small molecules on silicon and metals, r²SCAN+rVV10's energy from the gas was off by 0.38 eV on average (70% of their mean size), and too low in 16. Against seven measured activation energies of eliminations from silanes, halodisilanes and germanes in the gas, r²SCAN+rVV10 with zero-point terms was off by 0.18 eV on average (8%), and missed our mark on the changes between like reactions (0.28 eV off, or about 100% of their mean size). On those molecules ωB97M-V (7%) and CCSD(T) (5%) met our marks. The highest step of one atom's removal didn't predict the measured activation energies of eight whole etches of Si and SiO₂, and missed our mark. Three of those, all by halogens or their atoms, had a stage for which no path to a stable product was found, and the other five were off by 0.8 eV on average (about 80%). RPBE has no dispersion term, so can put a state that dispersion binds, as it does a large adsorbed molecule, far too high. The methods' agreement is therefore also counted without it. A value “on a cluster” is a hybrid's on the slab, corrected to the named method on a cluster that is cut from it, and so isn't independent of that hybrid's."}, {"for": ["to *GeH (a dimer bond)"], "about": "Plane-wave PAW DFT on slabs in the DFT code, with no zero-point terms. A learned potential proposed the structures, r²SCAN+rVV10 converged them, and any other method is a single point on those. Where 17 saddles from the same search were set against experiments, mostly for small molecules on silicon and metals, r²SCAN+rVV10's energy from the gas was off by 0.38 eV on average (70% of their mean size), and too low in 16. Against seven measured activation energies of eliminations from silanes, halodisilanes and germanes in the gas, r²SCAN+rVV10 with zero-point terms was off by 0.18 eV on average (8%), and missed our mark on the changes between like reactions (0.28 eV off, or about 100% of their mean size). On those molecules ωB97M-V (7%) and CCSD(T) (5%) met our marks. The highest step of one atom's removal didn't predict the measured activation energies of eight whole etches of Si and SiO₂, and missed our mark. Three of those, all by halogens or their atoms, had a stage for which no path to a stable product was found, and the other five were off by 0.8 eV on average (about 80%). RPBE has no dispersion term, so can put a state that dispersion binds, as it does a large adsorbed molecule, far too high. The methods' agreement is therefore also counted without it."}], "members": [{"member": "to *Ge (a back bond)", "note": "Its own record lists a doubt.", "r²SCAN+rVV10": -0.35, "HSE06-D3(BJ)": -0.38, "rev-vdW-DF2": -0.34, "RPBE": -0.02, "ωB97M-V on a cluster": -0.28}, {"member": "to *GeH (a dimer bond)", "note": "Its own record lists a doubt.", "r²SCAN+rVV10": -0.32, "HSE06-D3(BJ)": -0.34, "rev-vdW-DF2": -0.31, "RPBE": 0.0, "ωB97M-V": -0.23}], "agreement": {"margin": 0.03, "all methods but RPBE and ωB97M-V on a cluster": {"on_each_member's_sign": {"agree": 2, "disagree": 0}, "on_each_pair's_order": {"agree": 0, "disagree": 0, "too_close_to_tell": 1}}, "all methods": {"on_each_member's_sign": {"agree": 0, "disagree": 0, "too_close_to_tell": 2}, "on_each_pair's_order": {"agree": 0, "disagree": 0, "too_close_to_tell": 1}}, "HSE06-D3(BJ) against r²SCAN+rVV10": {"on_each_member's_sign": {"agree": 2, "disagree": 0}, "on_each_pair's_order": {"agree": 0, "disagree": 0, "too_close_to_tell": 1}, "mean_difference": -0.025, "mean_absolute_difference_as_percent_of_the_mean_size": 7.5, "mean_absolute_difference_in_changes_between_members_as_percent_of_their_mean_size": null}, "rev-vdW-DF2 against r²SCAN+rVV10": {"on_each_member's_sign": {"agree": 2, "disagree": 0}, "on_each_pair's_order": {"agree": 0, "disagree": 0, "too_close_to_tell": 1}, "mean_difference": 0.01, "mean_absolute_difference_as_percent_of_the_mean_size": 3.0, "mean_absolute_difference_in_changes_between_members_as_percent_of_their_mean_size": null}, "RPBE against r²SCAN+rVV10": {"on_each_member's_sign": {"agree": 0, "disagree": 0, "too_close_to_tell": 2}, "on_each_pair's_order": {"agree": 0, "disagree": 0, "too_close_to_tell": 1}, "mean_difference": 0.325, "mean_absolute_difference_as_percent_of_the_mean_size": 97.0, "mean_absolute_difference_in_changes_between_members_as_percent_of_their_mean_size": null}}}, {"quantity": "the reaction energy, in eV", "methods_and_checks": [{"for": ["to *Ge (a back bond)"], "about": "Plane-wave PAW DFT on slabs in the DFT code, with no zero-point terms. A learned potential proposed the structures, r²SCAN+rVV10 converged them, and any other method is a single point on those. Where 17 saddles from the same search were set against experiments, mostly for small molecules on silicon and metals, r²SCAN+rVV10's energy from the gas was off by 0.38 eV on average (70% of their mean size), and too low in 16. Against seven measured activation energies of eliminations from silanes, halodisilanes and germanes in the gas, r²SCAN+rVV10 with zero-point terms was off by 0.18 eV on average (8%), and missed our mark on the changes between like reactions (0.28 eV off, or about 100% of their mean size). On those molecules ωB97M-V (7%) and CCSD(T) (5%) met our marks. The highest step of one atom's removal didn't predict the measured activation energies of eight whole etches of Si and SiO₂, and missed our mark. Three of those, all by halogens or their atoms, had a stage for which no path to a stable product was found, and the other five were off by 0.8 eV on average (about 80%). RPBE has no dispersion term, so can put a state that dispersion binds, as it does a large adsorbed molecule, far too high. The methods' agreement is therefore also counted without it. A value “on a cluster” is a hybrid's on the slab, corrected to the named method on a cluster that is cut from it, and so isn't independent of that hybrid's."}, {"for": ["to *GeH (a dimer bond)"], "about": "Plane-wave PAW DFT on slabs in the DFT code, with no zero-point terms. A learned potential proposed the structures, r²SCAN+rVV10 converged them, and any other method is a single point on those. Where 17 saddles from the same search were set against experiments, mostly for small molecules on silicon and metals, r²SCAN+rVV10's energy from the gas was off by 0.38 eV on average (70% of their mean size), and too low in 16. Against seven measured activation energies of eliminations from silanes, halodisilanes and germanes in the gas, r²SCAN+rVV10 with zero-point terms was off by 0.18 eV on average (8%), and missed our mark on the changes between like reactions (0.28 eV off, or about 100% of their mean size). On those molecules ωB97M-V (7%) and CCSD(T) (5%) met our marks. The highest step of one atom's removal didn't predict the measured activation energies of eight whole etches of Si and SiO₂, and missed our mark. Three of those, all by halogens or their atoms, had a stage for which no path to a stable product was found, and the other five were off by 0.8 eV on average (about 80%). RPBE has no dispersion term, so can put a state that dispersion binds, as it does a large adsorbed molecule, far too high. The methods' agreement is therefore also counted without it."}], "members": [{"member": "to *Ge (a back bond)", "note": "Its own record lists a doubt. It's to the lowest product found, which is at another bond or site than the path. The path's own is +0.41 eV in r²SCAN+rVV10. ", "r²SCAN+rVV10": 0.19, "HSE06-D3(BJ)": 0.24, "rev-vdW-DF2": 0.21, "RPBE": 0.81, "ωB97M-V on a cluster": 0.23}, {"member": "to *GeH (a dimer bond)", "note": "Its own record lists a doubt.", "r²SCAN+rVV10": -0.41, "HSE06-D3(BJ)": -0.43, "rev-vdW-DF2": -0.29, "RPBE": 0.41, "ωB97M-V": -0.55}], "agreement": {"margin": 0.03, "all methods but RPBE and ωB97M-V on a cluster": {"on_each_member's_sign": {"agree": 2, "disagree": 0}, "on_each_pair's_order": {"agree": 1, "disagree": 0}}, "all methods": {"on_each_member's_sign": {"agree": 1, "disagree": 1}, "on_each_pair's_order": {"agree": 1, "disagree": 0}}, "HSE06-D3(BJ) against r²SCAN+rVV10": {"on_each_member's_sign": {"agree": 2, "disagree": 0}, "on_each_pair's_order": {"agree": 1, "disagree": 0}, "mean_difference": 0.015, "mean_absolute_difference_as_percent_of_the_mean_size": 11.7, "mean_absolute_difference_in_changes_between_members_as_percent_of_their_mean_size": 11.7}, "rev-vdW-DF2 against r²SCAN+rVV10": {"on_each_member's_sign": {"agree": 2, "disagree": 0}, "on_each_pair's_order": {"agree": 1, "disagree": 0}, "mean_difference": 0.07, "mean_absolute_difference_as_percent_of_the_mean_size": 23.3, "mean_absolute_difference_in_changes_between_members_as_percent_of_their_mean_size": 16.7}, "RPBE against r²SCAN+rVV10": {"on_each_member's_sign": {"agree": 1, "disagree": 1}, "on_each_pair's_order": {"agree": 1, "disagree": 0}, "mean_difference": 0.72, "mean_absolute_difference_as_percent_of_the_mean_size": 240.0, "mean_absolute_difference_in_changes_between_members_as_percent_of_their_mean_size": 33.3}}}]}